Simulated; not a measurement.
{"material": "amorphous SiO₂/largely crystalline HfO₂ with an oxide layer of 75% P and 25% Po", "family": "dipole layers between amorphous silica and largely crystalline hafnia", "design": {"dopant": "P", "codopant": "Po", "share": 25}, "added_cations_1e14_per_cm2": {"P": 5.44, "Po": 1.81}, "method": "Learned potentials made this structure. NEP89 quenched the two films, and PET-MAD relaxed them, and then, with every mass set to 25 u, melted the middle of the stack at 5000 K, held it at 3200 K for 4.5 ps, cooled it to 1400 K in 9 ps and then to 100 K, and relaxed it. r²SCAN at 500 eV (PAW, Γ point, dipole correction) then relaxed it for up to 12 steps, towards 0.12 eV/Å. Atoms tagged 0 stayed where the potentials put them, and those tagged 2 moved as one body. The undoped stacks' and crystalline oxides' values were calculated beforehand in the DFT code, with the same PAW files. A threshold shift is the vacuum step of a blank, which is the same stack with a layer of HfO₂, less this stack's. In trials with P alone, no chain of bonds joined the silica to the hafnia in 3 of 16 cells. The shift of such a cell is that of two separate faces with the oxide between them, and not of a bonded gate stack.", "check_against_measurements": "This method missed its check: for six elements, differences between mean shifts were 0.32 V off, where 0.25 was allowed and predicting no change gives 0.44. That supports a large change's direction, and not its size. The other quantities are unchecked. No measured shift was compared for P. No measured shift was compared for Po.", "limits": "There is no silicon channel, gate metal or fixed charge, and the layer was put at the interface by hand. The potentials have no explicit long-range electrostatics. PET-MAD's energies favour large dipoles more than r²SCAN's do, so it probably exaggerates differences between layers. The slab's free faces can set its gap. The melt's height is fixed by an assumed volume for each oxide, which the added thickness mostly repeats.", "note": "This is one small glass. Its step scatters from glass to glass by 0.6 to 1.2 V, depending on the layer, so only the mean of many is a prediction. A state's shares are as the DFT code divides it among the atoms, and another division would give other shares.", "zero_of_the_shifts": "The blank only adds HfO₂ to HfO₂, which should shift nothing, yet its vacuum step lies 0.26 ± 0.05 V from that of the stack with no layer, for an unknown cause. So the zero of these shifts is unsure by about that much, and those from the blank were mostly more negative than the measured ones.", "threshold_shift_of_all_cells_V": {"mean": -1.216, "standard_error": 0.086, "cells": 121, "mean_from_the_stack_with_no_layer": -0.967}, "r2SCAN": {"vacuum_step_hafnia_less_silica_eV": -0.981, "slab_gap_eV": 1.7, "highest_filled_state_shares": {"Si": 0.0, "O": 0.94, "Hf": 0.06, "P": 0.0, "Po": 0.0}, "lowest_empty_state_shares": {"Si": 0.03, "O": 0.44, "Hf": 0.0, "P": 0.0, "Po": 0.53}, "threshold_shift_V": -0.803, "largest_force_left_eV_per_angstrom": 0.254, "dopants": {"P": {"effective_coordination_number": 3.87, "oxygen_bond_angstrom": 1.534, "share_of_its_oxygens_on_Si": 0.32, "share_of_its_oxygens_on_Hf": 0.36}, "Po": {"effective_coordination_number": 3.3, "oxygen_bond_angstrom": 2.083, "share_of_its_oxygens_on_Si": 0.57, "share_of_its_oxygens_on_Hf": 0.14}}, "Si_O_Si_bridges": 43, "oxygens_on_one_Si": 11, "O_O_bonds": 0}, "structure_from_the_learned_potentials": {"cell_angstrom": [10.5, 10.5, 30.0], "elements": "Si Si Si O O Si O Si O O O O O Si O Si O Si O O O Si O O Si O O O O O Si Si Si O Si Si O Si O O O O Si O Si O O O O O Si Si O O O Si Si O O O Si O O Si O O O O O O O O O O Hf O Hf Hf Hf O O Hf O O O O O O Hf Hf O Hf Hf O O Hf Hf O O Hf Hf Hf O O O Hf O Hf O Hf Hf O O O O O Hf O O Hf O O O O O O O O O O Hf O O O O O Hf O O Hf O O O Hf O P Po O O O Po O O P O O O P O O O O O O O O O P P P O", "tags": "011111111000010101011101111100100011001111100111110000000001000010010111211122221121122112212122121221212111221211121122111121211211222121222221111111111111111111111111111", "positions_angstrom": [[6.223, 4.49, 6.464], [4.918, 4.662, 10.745], [6.937, 3.237, 9.305], [4.728, 2.291, 12.59], [9.666, 4.126, 12.194], [1.958, 5.546, 10.314], [1.012, 4.989, 9.138], [0.986, 8.72, 13.082], [2.191, 7.973, 14.002], [4.187, 0.811, 5.813], [7.568, 8.087, 5.915], [6.368, 3.982, 7.992], [7.666, 4.291, 5.716], [8.973, 5.854, 14.21], [9.73, 7.758, 7.396], [4.276, 0.887, 11.982], [4.166, 2.169, 8.007], [6.475, 9.484, 11.646], [9.373, 4.705, 7.65], [7.04, 0.123, 10.649], [2.771, 0.786, 12.608], [2.038, 0.673, 14.038], [4.89, 8.663, 6.268], [10.088, 7.959, 13.029], [8.815, 7.608, 11.802], [5.513, 5.9, 9.902], [7.833, 7.006, 10.523], [5.648, 8.378, 10.781], [3.679, 10.112, 8.107], [10.27, 10.38, 7.124], [7.516, 0.289, 9.142], [9.988, 9.17, 8.137], [6.169, 7.696, 6.724], [6.127, 0.39, 8.288], [6.401, 7.26, 9.875], [5.456, 3.484, 13.346], [9.416, 6.224, 5.366], [9.2, 7.764, 5.861], [7.982, 3.966, 10.396], [5.316, 4.745, 12.322], [0.809, 10.142, 13.854], [10.041, 7.807, 10.575], [1.059, 8.272, 10.224], [8.571, 9.499, 8.814], [10.389, 3.931, 8.663], [8.335, 6.328, 12.841], [7.856, 1.913, 8.95], [5.575, 3.26, 10.192], [2.168, 7.098, 9.978], [7.793, 8.84, 12.316], [9.216, 4.729, 6.02], [3.746, 9.859, 6.486], [6.428, 7.874, 8.347], [5.076, 3.48, 5.858], [2.205, 9.547, 5.946], [0.645, 10.102, 5.79], [0.906, 2.618, 6.121], [0.977, 9.071, 8.758], [0.717, 1.18, 5.318], [3.307, 4.693, 10.506], [3.995, 2.358, 6.387], [5.842, 6.102, 6.425], [2.51, 2.918, 5.995], [4.596, 0.791, 8.77], [4.246, 0.845, 10.352], [0.59, 2.769, 7.741], [10.373, 3.712, 5.444], [1.568, 9.022, 11.578], [10.183, 8.895, 5.095], [5.016, 3.83, 14.828], [5.295, 10.222, 12.509], [1.113, 5.591, 11.742], [9.82, 4.78, 23.083], [7.248, 2.678, 16.004], [8.271, 4.941, 19.392], [1.092, 6.166, 21.336], [1.071, 0.645, 23.376], [6.32, 8.553, 24.473], [2.816, 3.307, 24.475], [6.32, 10.027, 23.083], [4.679, 3.437, 20.956], [9.876, 2.34, 20.699], [6.319, 2.055, 22.89], [3.011, 1.432, 18.966], [4.624, 6.308, 21.212], [4.568, 2.01, 24.848], [1.07, 2.015, 24.848], [2.837, 9.28, 19.26], [6.328, 2.389, 20.79], [9.819, 3.309, 24.475], [2.821, 10.03, 23.089], [9.801, 7.649, 20.776], [6.316, 3.306, 24.474], [7.834, 6.549, 17.973], [1.07, 7.263, 24.848], [9.823, 8.558, 24.477], [4.688, 10.123, 19.481], [2.82, 2.057, 22.89], [9.756, 9.034, 19.238], [4.569, 0.643, 23.374], [4.567, 5.892, 23.368], [8.025, 10.146, 19.559], [6.323, 7.304, 22.886], [4.565, 8.787, 21.024], [8.065, 2.01, 24.846], [0.961, 10.128, 19.454], [9.788, 1.048, 19.161], [2.984, 2.465, 20.895], [8.07, 7.26, 24.842], [1.069, 5.897, 23.372], [6.223, 7.562, 20.873], [1.066, 4.457, 24.901], [1.155, 3.467, 21.008], [8.059, 3.451, 20.837], [9.925, 3.786, 19.153], [4.568, 4.452, 24.896], [1.103, 5.081, 19.671], [9.954, 6.249, 19.355], [9.826, 2.06, 22.891], [2.82, 8.556, 24.475], [1.429, 1.812, 15.007], [6.656, 4.042, 18.534], [1.054, 8.675, 20.958], [8.136, 0.922, 21.227], [8.068, 4.453, 24.897], [7.881, 6.14, 21.034], [9.822, 10.03, 23.088], [6.333, 8.875, 19.318], [1.527, 3.496, 13.063], [6.319, 4.777, 23.083], [2.852, 7.605, 20.713], [1.109, 0.915, 21.096], [4.571, 7.258, 24.842], [2.818, 7.307, 22.888], [9.83, 7.309, 22.889], [4.443, 0.894, 21.196], [8.068, 5.892, 23.37], [8.06, 8.705, 21.091], [2.816, 4.78, 23.086], [8.069, 0.642, 23.375], [4.572, 9.7, 24.9], [8.068, 9.702, 24.9], [1.072, 9.706, 24.905], [5.798, 3.827, 16.702], [6.61, 8.124, 16.409], [6.478, 9.777, 16.574], [3.624, 8.657, 15.339], [1.06, 10.389, 17.319], [7.675, 10.189, 17.425], [9.181, 2.021, 14.568], [0.111, 1.446, 16.531], [8.397, 4.435, 14.796], [0.08, 5.437, 14.014], [0.589, 4.57, 12.8], [8.548, 6.779, 15.54], [10.172, 3.063, 10.01], [1.506, 2.802, 17.387], [8.008, 2.923, 14.673], [6.297, 1.016, 19.353], [3.219, 0.06, 15.038], [8.804, 1.8, 11.694], [2.828, 3.842, 19.1], [4.075, 2.833, 17.168], [2.432, 6.473, 19.167], [7.03, 2.905, 13.477], [6.288, 5.747, 16.195], [5.073, 9.852, 17.283], [2.875, 2.707, 18.067], [9.096, 3.1, 11.128], [7.352, 6.781, 16.569], [6.382, 10.28, 15.192]]}, "structure_after_r2SCAN": {"cell_angstrom": [10.5, 10.5, 30.0], "elements": "Si Si Si O O Si O Si O O O O O Si O Si O Si O O O Si O O Si O O O O O Si Si Si O Si Si O Si O O O O Si O Si O O O O O Si Si O O O Si Si O O O Si O O Si O O O O O O O O O O Hf O Hf Hf Hf O O Hf O O O O O O Hf Hf O Hf Hf O O Hf Hf O O Hf Hf Hf O O O Hf O Hf O Hf Hf O O O O O Hf O O Hf O O O O O O O O O O Hf O O O O O Hf O O Hf O O O Hf O P Po O O O Po O O P O O O P O O O O O O O O O P P P O", "tags": "011111111000010101011101111100100011001111100111110000000001000010010111211122221121122112212122121221212111221211121122111121211211222121222221111111111111111111111111111", "positions_angstrom": [[6.223, 4.49, 6.464], [4.909, 4.662, 10.653], [6.958, 3.246, 9.304], [4.939, 2.206, 12.643], [9.749, 4.069, 12.221], [1.97, 5.575, 10.228], [1.003, 5.023, 9.078], [1.12, 8.865, 12.984], [2.556, 8.298, 13.686], [4.187, 0.811, 5.813], [7.568, 8.087, 5.915], [6.368, 3.982, 7.992], [7.666, 4.291, 5.716], [9.165, 5.843, 14.214], [9.73, 7.758, 7.396], [4.265, 0.954, 11.952], [4.166, 2.169, 8.007], [6.496, 9.411, 11.633], [9.373, 4.705, 7.65], [6.996, 0.086, 10.667], [2.765, 0.93, 12.523], [2.022, 0.855, 13.974], [4.89, 8.663, 6.268], [10.241, 8.038, 12.997], [8.908, 7.622, 11.819], [5.58, 5.872, 9.844], [7.865, 7.034, 10.556], [5.652, 8.311, 10.806], [3.679, 10.112, 8.107], [10.27, 10.38, 7.124], [7.509, 0.279, 9.149], [9.988, 9.17, 8.137], [6.169, 7.696, 6.724], [6.127, 0.39, 8.288], [6.451, 7.236, 9.856], [5.502, 3.568, 13.29], [9.416, 6.224, 5.366], [9.2, 7.764, 5.861], [8.006, 3.981, 10.399], [5.221, 4.769, 12.24], [0.872, 10.242, 13.804], [10.082, 7.796, 10.571], [1.084, 8.3, 10.198], [8.571, 9.499, 8.814], [10.389, 3.931, 8.663], [8.505, 6.329, 12.855], [7.856, 1.901, 8.979], [5.59, 3.242, 10.184], [2.206, 7.136, 9.967], [7.798, 8.812, 12.362], [9.216, 4.729, 6.02], [3.746, 9.859, 6.486], [6.428, 7.874, 8.347], [5.076, 3.48, 5.858], [2.205, 9.547, 5.946], [0.645, 10.102, 5.79], [0.906, 2.618, 6.121], [0.977, 9.071, 8.758], [0.717, 1.18, 5.318], [3.316, 4.708, 10.366], [3.995, 2.358, 6.387], [5.842, 6.102, 6.425], [2.51, 2.918, 5.995], [4.596, 0.791, 8.77], [4.297, 0.845, 10.356], [0.59, 2.769, 7.741], [10.373, 3.712, 5.444], [1.578, 9.197, 11.446], [10.183, 8.895, 5.095], [5.04, 3.965, 14.744], [5.153, 10.088, 12.517], [1.119, 5.613, 11.646], [9.968, 5.044, 22.785], [7.224, 2.731, 15.876], [8.424, 5.14, 19.201], [1.251, 6.414, 21.019], [1.22, 0.909, 23.078], [6.468, 8.818, 24.175], [2.964, 3.571, 24.177], [6.468, 10.291, 22.786], [4.842, 3.709, 20.686], [10.038, 2.575, 20.429], [6.468, 2.319, 22.592], [2.967, 1.647, 18.747], [4.77, 6.568, 20.891], [4.716, 2.274, 24.55], [1.218, 2.279, 24.55], [2.998, 9.506, 18.99], [6.481, 2.651, 20.468], [9.968, 3.573, 24.178], [2.97, 10.294, 22.792], [9.941, 7.894, 20.484], [6.465, 3.57, 24.177], [7.806, 6.77, 17.882], [1.218, 7.527, 24.551], [9.971, 8.822, 24.179], [4.824, 10.354, 19.236], [2.968, 2.322, 22.592], [9.891, 9.285, 18.96], [4.718, 0.907, 23.077], [4.716, 6.156, 23.071], [8.167, 10.383, 19.287], [6.471, 7.568, 22.588], [4.735, 9.049, 20.767], [8.214, 2.275, 24.549], [1.131, 10.359, 19.202], [9.919, 1.307, 18.831], [3.152, 2.753, 20.634], [8.219, 7.524, 24.544], [1.217, 6.161, 23.075], [6.372, 7.798, 20.58], [1.214, 4.721, 24.604], [1.31, 3.723, 20.687], [8.232, 3.704, 20.638], [10.042, 3.999, 18.856], [4.717, 4.716, 24.598], [1.252, 5.336, 19.356], [10.079, 6.472, 19.062], [9.974, 2.324, 22.594], [2.969, 8.82, 24.177], [1.388, 1.994, 14.877], [6.773, 4.159, 18.404], [1.2, 8.913, 20.662], [8.282, 1.176, 20.903], [8.216, 4.717, 24.6], [8.06, 6.398, 20.787], [9.97, 10.294, 22.791], [6.481, 9.128, 19.024], [1.708, 3.545, 12.899], [6.467, 5.041, 22.785], [3.006, 7.831, 20.411], [1.195, 1.156, 20.83], [4.72, 7.522, 24.544], [2.967, 7.571, 22.59], [9.979, 7.573, 22.591], [4.598, 1.171, 20.877], [8.217, 6.156, 23.073], [8.198, 8.969, 20.801], [2.965, 5.044, 22.789], [8.218, 0.906, 23.078], [4.72, 9.964, 24.602], [8.217, 9.966, 24.603], [1.22, 9.97, 24.607], [5.853, 3.94, 16.612], [6.78, 8.226, 16.096], [6.574, 9.848, 16.325], [4.284, 9.164, 14.511], [1.118, 10.628, 17.072], [7.787, 10.382, 17.024], [9.117, 1.954, 14.465], [0.117, 1.689, 16.474], [8.647, 4.426, 14.859], [0.263, 5.436, 13.961], [0.699, 4.569, 12.715], [8.759, 6.811, 15.515], [10.198, 3.071, 10.016], [1.585, 3.089, 17.145], [8.065, 2.984, 14.596], [6.435, 1.255, 19.023], [3.33, 0.327, 14.907], [8.774, 1.798, 11.657], [3.028, 4.092, 18.791], [4.171, 2.862, 16.958], [2.583, 6.711, 18.852], [7.131, 3.206, 13.376], [6.465, 5.82, 16.008], [5.182, 9.934, 16.993], [2.935, 2.908, 17.826], [9.117, 3.099, 11.127], [7.475, 6.88, 16.428], [6.306, 10.246, 14.874]]}, "run_times": ["melt and quench of 2 cells with the learned potential PET-MAD, 64 runs (171 atoms): 2,550 to 6,141 s each on 4 vCPUs (AMD EPYC, Intel Xeon).", "r²SCAN relaxation, 126 runs (171 atoms): 370 to 3,231 s each on 16 vCPUs (AMD EPYC, Intel Xeon).", "HSE06 single point, 4 runs (171 atoms): 713 to 1,000 s each on 16 vCPUs (AMD EPYC)."]}